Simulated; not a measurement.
{"formula": "Y2GeWO8", "space_group": "I-4", "property": "large polarons", "method": {"name": "r²SCAN, by Fröhlich's model and Feynman's solution of it, from the band masses, the Born charges and the vibrations at Γ", "program": "dft", "known_error": "In our tests on six simple semiconductors and halides, the electrons' coupling lay within 20% of the value that follows from measurements in five (listed by Devreese, arXiv:cond-mat/0004497) and was half of it in CuCl (whose measured phonon we took from memory), and holes, edges of d or f bands and compounds of Pb, Bi or Po weren't tested."}, "notes": ["Spin–orbit coupling is left out. Where an edge is made of the levels of W, other than s levels, it can change that carrier's mass severalfold, and the other values change with the mass.", "Masses are in electron masses, at the polar phonons' energy from each band edge, and α is the Fröhlich coupling. The model leaves out short-range forces, which can trap a carrier whatever its α.", "Here k is in the reciprocal vectors of the cell that is given.", "The remaining notes are on the crystal's structure and ground state.", "In a wide-gap oxide of Ti, V, Nb, Ta, Mo or W, the gap in r²SCAN is typically 0 to 15% below the measured edge of absorption, by our tests."], "caution": "Some of these results are doubtful; see the notes after them.", "structure": {"cell": {"a": 5.099, "c": 11.02}, "sites": [["Y", "2a", 0, 0, 0], ["Y", "2c", 0, 0.5, 0.25], ["Ge", "2b", 0, 0, 0.5], ["W", "2d", 0, 0.5, 0.75], ["O", "8g", 0.1576, 0.2408, 0.8326], ["O", "8g", 0.17, 0.7608, 0.4126]], "relaxed_in": "r²SCAN", "starting_structure": "a guess, made by putting other elements into another crystal's structure, and relaxing or resizing it with learned potentials"}, "values": {"electron_frohlich_coupling": 5.42, "electron_polaron_binding_meV": 346, "electron_polaron_mass_m_e": null, "hole_frohlich_coupling": null, "hole_polaron_binding_meV": null, "hole_polaron_mass_m_e": null, "mean_longitudinal_polar_phonon_meV": 60}, "ground_state": {"method": "r²SCAN", "program": "dft", "energy_above_hull_meV_per_atom": 0, "magnetic_order": "none"}, "notes_on_the_results": {"notes": ["ε∞ is 4.19 and ε₀ is 16.3, and 1/ε∞ − 1/ε₀, as a mean over directions, is 0.177. The longitudinal polar modes that screen most lie between 29 and 109 meV. One mean stands for them only roughly.", "Electrons, at the zone-boundary point k = (0.5, 0.5, 0): the conductivity mass is 2.7, and α uses ⟨√m⟩² = 3.6. Summed over the polar modes, α is 5.42, and with a mean phonon of 59 meV the length √(ħ/2mω) is 4.2 Å. The polaron is bound by 346 meV, and its mass is 72. With the band's anisotropy, the coupling is taken to add to the polaron's mass as α = 7.79 would in a round band. By direction and band, the masses run from about 1.4 to 55 or more, so one mass stands for them only roughly. The polaron's mass counts as no value, since at so strong a coupling it rises steeply with any error in α, and the carrier may trap itself.", "Holes, at a point near k = (0.08, 0.51, 0.03): the conductivity mass is 3.5, and α uses ⟨√m⟩² = 4.2. Summed over the polar modes, α is 5.77, and with a mean phonon of 59 meV the length √(ħ/2mω) is 3.9 Å. The polaron is bound by 380 meV, and its mass is 43. With the band's anisotropy, the coupling is taken to add to the polaron's mass as α = 6.79 would in a round band. By direction and band, the masses run from about 1.8 to 9.2 or more, so one mass stands for them only roughly. The polaron's binding and mass are unsure, since so strongly coupled a carrier may well trap itself and hop, which a large polaron's model doesn't describe. None of these numbers for the holes counts as a value, since in r²SCAN another valley at the zone-boundary point k = (0, 0, 1), or a flat stretch of the band, lies within 0.05 eV of their edge, and the model leaves that out.", "In this method a strain lowers the structure's energy, so it is mechanically unstable, and these values are for it undistorted."]}, "run_times": {"this_property": ["r²SCAN DFPT Γ-point phonons, permittivity and Born charges with their ground state (12 atoms, 75 k-points, further k-points of its own for the field's response): 12 s on 16 vCPUs (AMD EPYC).", "r²SCAN single point with band energies, 4 runs (12 atoms, 75 k-points): from 6 s (bands at 1 k-point) to 33 s (bands at 91 k-points) on 4 vCPUs, summing to 57 s.", "r²SCAN single point with band energies (12 atoms, 75 k-points, bands at 393 k-points): 37 s on 16 vCPUs (Intel Xeon).", "Together these used 17 vCPU-minutes."]}}